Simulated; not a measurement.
{"step": "Ti(N(CH3)2)Cl* → TiCl* + N(CH3)2*", "face": "γ-TiAl(110)", "about": "Part of a network of reactions for the thermal atomic layer deposition of TiAl on itself. The slab was cut from the crystal at rev-vdW-DF2's lattice (a = 2.808, c = 4.064 Å), and is 8.4 Å thick, with its lowest 57% of atoms held and Al outermost. Its indices are those of the usual four-atom cell, whose a is √2 times that one. In rev-vdW-DF2 it had the lowest surface energy, by only 1 to 3%, of 8 endings of 5 low-index faces that aren't polar, each in its smallest cell, at chemical potentials midway between those of the film's equilibria with its two neighbouring solids. In rev-vdW-DF2's tests of this slab with Cl, CO and an adatom, a finer k-mesh than the energies' moved an energy of adsorption by up to 0.02 eV (1.3%), a wider cell (where the site was the same) by 0.02 eV (1.4%), and more held layers by 0.09 eV (6.0%), where the percentages are of those energies' mean size. The film is taken to be this form of the crystal, though it may grow in another, or be amorphous. The clean slab has no moment in rev-vdW-DF2, but r²SCAN+rVV10 has a magnetic state that is 5 meV an atom lower, which isn't used.", "method": "Plane-wave PAW DFT in our DFT code. rev-vdW-DF2 made the structures and vibrations, from starts that learned potentials proposed, and r²SCAN+rVV10, optB88-vdW and RPBE are single points on those structures. optB88-vdW is close kin to rev-vdW-DF2, so their agreement shows little, and RPBE has no dispersion, so it binds large fragments too weakly. A star marks what is adsorbed. Each fragment is alone in its cell on a clean face, where a film that grows is crowded and rough. Energies are electronic, with no zero-point energy unless they say so. The slab is Al48Ti36, with its lowest 48 atoms held, in a cell of 1.37 nm² by 25 Å, with a dipole correction. Its k-mesh is 2×2 shifted for structures and 3×3 for energies, which are extrapolated from a Gaussian smearing of 0.2 eV. Each energy had a search for lower electronic states. rev-vdW-DF2's also tested for a magnet, and the other methods have spin only where it found one. Wavenumbers are with the slab held still, so by the reduced mass the stretch of a bond to one of its atoms is too low, by up to about half where that atom is much the lighter. Reactants and products are each at their lowest found, and apart, from runs that aren't among those timed here. Atoms count as bonded within 1.22 times the sum of their covalent radii plus 0.1 Å, and hollows of different stacking aren't told apart.", "search": "The learned potential PET-MAD began 18 scans and 40 guesses with the bonds half made, and refined the lowest, which it also tried at 24 other places. Another learned potential climbed from 32 copies of the lowest tops. DFT tried 2 of the lowest paths, and a lower one may exist. Moves between sites and conformers are taken to be faster than the step. One calculator jumped between all these structures, which is the likely cause of any warning on its trajectory's energy.", "known_errors": ["Against 15 barriers of small molecules on Ru, Rh, Ir and NiAl, derived from measurements (three are those of functionals that match molecular beams, one of them RPBE), the mean absolute error was 0.41 eV (46% of the mean size) in rev-vdW-DF2, 0.50 (55%) in r²SCAN+rVV10, 0.35 (39%) in optB88-vdW and 0.16 (18%) in RPBE. On average rev-vdW-DF2 put the 7 from the gas 0.56 eV (77%) too low, the 5 splittings on the surface 0.29 eV (31%) too low and the 3 recombinations 0.28 eV (22%) too high. In rev-vdW-DF2, 29 differences between them of over 0.2 eV (0.87 on average) were 58% off, and 86% had the right sign. So rev-vdW-DF2 missed our pass mark (0.2 eV and 25%, with differences under 50% off and 85% right in sign). RPBE met it. Trends between faces are barely tested. No measured case had a halogen, a precursor or a large ligand, or was on Mo or a silicide.", "In all 26 whole reactions that were checked against tabulated enthalpies (of metal halides, carbonyls and RuO₄), all four methods put the way from the gaseous precursor to the film too far uphill, by a mean 1.6 to 1.9 eV a molecule (47% to 57% of the mean size). Their spread doesn't show this error, and how it's shared among the steps is unknown.", "A random 162 steps were searched again on PET-MAD alone, about three times as hard and from another seed. In rev-vdW-DF2 its top was over 0.1 eV lower (about 14% of a typical barrier) in 24, and that much higher in 11. Only 10 of the lower ones were converged saddles that lead to the products, and those were at most 0.5 eV lower.", "As a test of the program alone, VASP made r²SCAN+rVV10 single points on the same structures for 1099 steps of smaller fragments without spin. Its barriers differed from our DFT code's by a mean 0.004 eV (0.6% of their mean size), and by at most 0.03."], "outcome": "The top is a saddle that was converged on DFT's forces, with a negative curvature along its mode. DFT relaxations from its two sides gave the structures before and after it. Those could stop at 0.05 eV/Å, so either may be a shelf and no true minimum.", "top_above_the_reactants_eV": {"rev-vdW-DF2": 1.09, "r²SCAN+rVV10": 1.22, "optB88-vdW": 1.11, "RPBE": 1.17, "range": "0.13 eV, 11% of their mean size (0.13 eV without RPBE)"}, "reaction_energy_eV": {"rev-vdW-DF2": 0.67, "r²SCAN+rVV10": 0.78, "optB88-vdW": 0.66, "RPBE": 0.61, "range": "0.17 eV, 25% of their mean size (0.12 eV without RPBE)", "signs": "agree"}, "rates": {"about": "By transition-state theory, at kT/h over the highest in free energy of the top and the two sides, with no tunnelling, diffusion or count of equivalent paths. Where two fragments meet, a constant is per site, and is to be multiplied by both coverages. The adsorbate's atoms vibrate harmonically on a rigid slab, with imaginary modes and those under 50 cm⁻¹ raised to that, which understates the entropy of what is loosely bound.", "°C": [200, 300, 400], "forward": {"rev-vdW-DF2_zero_point_change_to_the_top_eV": -0.04, "rev-vdW-DF2_prefactor_over_the_top_at_300_°C_per_s": "1.3e+12", "log10_rate_constant_per_s": {"rev-vdW-DF2": [0.8, 2.8, 4.2], "r²SCAN+rVV10": [-0.6, 1.7, 3.2], "optB88-vdW": [0.7, 2.7, 4.1], "RPBE": [0.0, 2.1, 3.6], "range": [1.4, 1.1, 1.0], "range_without_RPBE": [1.4, 1.1, 1.0]}}, "backward": {"rev-vdW-DF2_zero_point_change_to_the_top_eV": -0.05, "rev-vdW-DF2_prefactor_over_the_top_at_300_°C_per_s": "2.1e+12", "log10_rate_constant_per_s": {"rev-vdW-DF2": [8.3, 9.0, 9.5], "r²SCAN+rVV10": [8.1, 8.9, 9.4], "optB88-vdW": [8.1, 8.8, 9.4], "RPBE": [6.9, 7.8, 8.5], "range": [1.4, 1.2, 1.0], "range_without_RPBE": [0.2, 0.2, 0.1]}}}, "in_rev-vdW-DF2": {"apart": {"Ti(N(CH3)2)Cl*": "Ti to 4 Al and 1 Ti; N to 1 Al; Cl to 1 Al", "TiCl*": "Ti to 4 Al and 1 Ti", "N(CH3)2*": "N to 2 Al"}, "along_the_path": {"before": {"eV_against_the_top_on_the_structures_mesh": -1.09, "parting_Ti1–N6_Å": 2.07, "bonded": "Ti to 4 Al and 1 Ti; N to 1 Al; Cl to 1 Al"}, "top": {"eV_against_the_top_on_the_structures_mesh": 0.0, "parting_Ti1–N6_Å": 2.88, "bonded": "Ti to 4 Al and 1 Ti; N to 1 Al; Cl to 1 Al"}, "after": {"eV_against_the_top_on_the_structures_mesh": -0.31, "parting_Ti1–N6_Å": 3.63, "bonded": "Ti to 4 Al and 1 Ti; N to 2 Al; Cl to 1 Al"}}, "at_the_top": {"bonds_to_the_slab_Å": {"Ti1–Ti(s)": [2.51], "Ti1–Al(s)": [2.75, 2.78, 2.83, 2.83], "N6–Al(s)": [1.93], "Cl11–Al(s)": [2.5]}, "own_bonds_Å": {"Ti1–C2": 2.6, "C2–N6": 1.45, "N6–C7": 1.47, "Ti1–Cl11": 2.4}, "bader_charge_e": -0.76, "bader_charges_e": {"Ti1": 0.81, "C2": 0.24, "N6": -1.36, "C7": 0.31, "Cl11": -0.77}, "work_function_eV": {"clean": 4.29, "with_it": 4.0}, "d_band_centre_of_the_bonded_atoms_when_clean_eV": 1.13, "moment_of_the_cell_μB": 0.61, "largest_move_of_a_slab_atom_Å": 0.18, "wavenumbers_cm-1": "118i 73 80 99 127 147 166 183 195 212 241 250 286 307 460 897 1022 1059 1103 1122 1200 1351 1392 1417 1426 1439 1455 2720 2774 2883 2901 2931 2990", "structure_Å": "Ti1 0.00 0.00 1.19; C2 -0.63 -2.15 2.51; H3 -0.52 -3.07 3.11; H4 0.21 -2.20 1.77; H5 -0.47 -1.31 3.24; N6 -1.90 -2.06 1.83; C7 -3.01 -2.03 2.79; H8 -3.97 -2.02 2.25; H9 -2.98 -2.92 3.44; H10 -2.96 -1.13 3.43; Cl11 -1.43 1.40 2.51; Ti(s) -0.12 0.14 -1.31; Al(s) -2.15 -1.30 0.06; Al(s) 2.20 -1.22 0.01; Al(s) -2.09 1.57 0.11; Al(s) 2.11 1.50 0.04"}}, "doubts": ["Some of these results are doubtful; see the notes after them."], "notes_on_the_results": {"doubts": ["Ti(N(CH3)2)Cl* has a moment, but r²SCAN+rVV10 would make the whole slab a magnet. So that method ran without spin, and its energy includes rev-vdW-DF2's change with spin, of -0.02 eV.", "Ti(N(CH3)2)Cl* has a moment in RPBE that differs from rev-vdW-DF2's by over 2 μB, so that energy may include the slab's own magnetism.", "TiCl* has a moment, but r²SCAN+rVV10 would make the whole slab a magnet. So that method ran without spin, and its energy includes rev-vdW-DF2's change with spin, of -0.03 eV.", "The top has a moment, but r²SCAN+rVV10 would make the whole slab a magnet. So that method ran without spin, and its energy includes rev-vdW-DF2's change with spin, of -0.04 eV.", "The top has a moment in RPBE that differs from rev-vdW-DF2's by over 2 μB, so that energy may include the slab's own magnetism."]}, "run_times": ["a search for a fragment's poses with the learned potential PET-MAD (95 atoms): 701 s on 16 vCPUs (AMD EPYC).", "a search for a step's saddles with the learned potential PET-MAD (95 atoms): 1,553 s on 16 vCPUs (AMD EPYC).", "rev-vdW-DF2 search for a saddle and its ends in our DFT code, with the learned potential PET-MAD choosing the steps, 2 runs (95 atoms): 827 to 1,006 s each on 16 vCPUs (AMD EPYC).", "rev-vdW-DF2 relaxation of a slab in our DFT code (84 atoms): 24 s on 16 vCPUs (AMD EPYC).", "rev-vdW-DF2 single point on a slab in our DFT code, with a search for lower electronic states, 4 runs (84 to 95 atoms): 22 to 362 s each on 16 vCPUs (AMD EPYC, Intel Xeon).", "r²SCAN+rVV10 single point on a slab in our DFT code, with a search for lower electronic states, 2 runs (84 to 95 atoms): 85 to 313 s each on 16 vCPUs (AMD EPYC, Intel Xeon).", "optB88-vdW single point on a slab in our DFT code, with a search for lower electronic states, 2 runs (84 to 95 atoms): 35 to 400 s each on 16 vCPUs (AMD EPYC, Intel Xeon).", "RPBE single point on a slab in our DFT code, with a search for lower electronic states, 2 runs (84 to 95 atoms): 26 to 2,407 s each on 16 vCPUs (AMD EPYC, Intel Xeon).", "searches for saddles and their ends with a learned potential, and not DFT (95 atoms): 54 s on one shared H100.", "rev-vdW-DF2 force constants of an adsorbate by finite differences in our DFT code, 2 runs (95 atoms): 826 to 968 s each on 16 vCPUs (AMD EPYC)."]}